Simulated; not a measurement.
{"formula": "Na2AgBr3", "space_group": "Immm", "property": "relaxed structure and formation energy", "method": {"name": "r²SCAN+rVV10", "program": "dft"}, "notes": ["A learned potential took the relaxation's first steps, and DFT finished it. No distortion of lower symmetry was looked for, except any that an order of spins or orbitals brings, so the crystal may be unstable against one.", "The hull is built from a list of measured and predicted phases of these elements, in the same method. Most of those were relaxed by a learned potential and then loosely by DFT, which in a few left the potential's cell as it was.", "In our tests the cohesive energies of 22 transition metals missed by 0.4 eV per atom on average, and a compound carries its elements' errors in proportion.", "A label such as Br1 counts that element's sites, in the structure's order.", "The formation energy is relative to bcc Na, fcc Ag and solid Br₂.", "r²SCAN+rVV10 puts Cu's and Ag's filled d levels too high, so such a compound's gap is typically 1 to 2 eV too narrow, and can close."], "structure": {"cell": {"a": 4.144, "b": 5.838, "c": 12.333}, "sites": [["Na", "4i", 0, 0, 0.3339], ["Ag", "2a", 0, 0, 0], ["Br", "2d", 0.5, 0, 0.5], ["Br", "4j", 0.5, 0, 0.1632]], "relaxed_in": "r²SCAN+rVV10", "before_relaxation": {"source": "a calculated one from the Alexandria database", "space_group": "Immm", "cell": {"a": 4.241, "b": 5.956, "c": 12.586}, "sites": [["Na", "4i", 0, 0, 0.3342], ["Ag", "2a", 0, 0, 0], ["Br", "2d", 0.5, 0, 0.5], ["Br", "4j", 0.5, 0, 0.1617]]}}, "values": {"formation_energy_eV_per_atom": -1.335, "energy_above_hull_meV_per_atom": 10, "cohesive_energy_eV_per_atom": 2.98, "band_gap_eV": 2.75, "gap_is_direct": false, "least_direct_gap_eV": 3.25, "density_g_per_cm3": 4.38, "volume_Å3_per_atom": 24.86, "magnetic_order": "none", "dimensions_of_bonding": 3, "is_polar": false, "nearest_neighbours_Å": {"Ag–Br": 2.89, "Na–Br": 2.91}, "neighbours": {"Na": "6 Br (2 at 2.91, 2 at 2.92 and 2 at 2.95 Å) [NaBr₆ octahedron]", "Ag": "6 Br (4 at 2.89 and 2 at 2.92 Å) [AgBr₆ octahedron]", "Br1": "4 Na at 2.91 Å and 2 Ag at 2.92 Å", "Br2": "2 Ag at 2.89 Å and 4 Na (2 at 2.92 and 2 at 2.95 Å)"}, "lowest_mixture_of_other_formulas": [{"formula": "NaBr", "space_group": "Fm-3m", "share_of_atoms": 0.667, "formation_energy_eV_per_atom": -1.8, "structure_is_from": "the Materials Project"}, {"formula": "AgBr", "space_group": "Fm-3m", "share_of_atoms": 0.333, "formation_energy_eV_per_atom": -0.436, "structure_is_from": "the Materials Project"}], "energy_above_that_mixture_meV_per_atom": 10}, "notes_on_the_results": {"notes": ["Through its 6 Br, Na shares edges with 7 Na and 5 Ag, and corners with 4 Na (Na–Br–Na 179 to 180°) and 2 Ag. Through its 6 Br, Ag shares edges with 10 Na and 2 Ag, and corners with 4 Na and 2 Ag (Ag–Br–Ag 180°).", "Learned potentials relaxed some other structures of this formula and put them higher, and DFT didn't calculate them. The nearest is in space group Pnma, and is estimated to lie about 70 meV per atom higher.", "The relaxed crystal is itself among the listed phases, one from Alexandria.", "No moments survive from a start with parallel spins.", "The band gap is indirect, from a point near k = (0.21, 0.5, 0.49) to Γ. The least direct gap lies at Γ. Here k is in the reciprocal axes of the conventional cell."], "on_the_method": {"known_error": "On compounds with a large volume per atom in our tests, it missed measured formation enthalpies by 0.06 eV per atom and volumes by 1.7% on average. Its competing phases and elements may have used any of our builds. Put on one zero, their energies agreed within 0.13 meV per atom in nine of ten, but about one magnetic run in fifty ended in another state."}}, "run_times": {"relaxation_and_ground_state": ["The learned potential PET-MAD, first guess at the structure, which DFT may not use (6 atoms): 11 s on 4 vCPUs (AMD EPYC).", "r²SCAN+rVV10 single point, 2 runs (6 atoms): 6 s (243 k-points) and 10 s (64 k-points, spin-polarised) on 4 vCPUs (Intel Xeon).", "r²SCAN+rVV10 relaxation (6 atoms, 64 k-points, 5 steps): 11 s on 4 vCPUs (Intel Xeon).", "r²SCAN+rVV10 single point with band energies, 3 runs (6 atoms, 64 k-points): from 8 s (bands at 17 k-points) to 12 s (bands at 92 k-points) on 4 vCPUs (Intel Xeon), summing to 30 s.", "Together these used 4.5 vCPU-minutes."]}}